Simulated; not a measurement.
{"formula": "LaCeCu2O2Se2", "space_group": "P4mm", "property": "effective masses", "method": {"name": "r²SCAN without spin–orbit coupling or phonons, as the bare bands' conductivity masses, averaged over each edge's carriers at 300 K", "program": "The DFT code and BoltzTraP2 26.3.1", "known_error": "We have no test on magnets or on bands as narrow as its holes', whose masses depend strongly on the functional, and whose real carriers often hop as small polarons."}, "notes": ["A carrier's mass is the harmonic mean over directions.", "The distance to the next band is the least at one k-point, among the states within 0.1 eV of the edge.", "The masses are averaged over magnetic domains.", "A density-of-states mass is that of one band with both spins which would hold as many carriers.", "The moments are held in their order, which a real crystal may have lost at 300 K. Another order, even of nearly the same energy, can halve or double a heavy mass.", "Values are capped at 50 mₑ. A heavier mass is only rough, and the interpolation's noise can make it far too light.", "The calculated cell is nearly 4 copies of a smaller one. That folds the bands, so the next band can be the same one, brought from another wavevector.", "The remaining notes are on the crystal's structure and ground state.", "r²SCAN leaves the 4f electron of trivalent Ce at the Fermi level, which can make an insulator a metal. A partly filled 4f shell has several states in r²SCAN, and a calculation can end in one that is up to 0.1 eV per atom above the lowest. r²SCAN binds monovalent Cu in oxides too weakly against divalent Cu and the metal, by about 0.1 eV for each Cu atom in our test against measurement. So it makes Cu₂O unstable against CuO and Cu, though the real one is stable.", "Beside the open 4f shell of trivalent Ce, Eu or Yb, the gap in r²SCAN usually opens at the 4f levels, and was 4 to 8 times too narrow in our tests on five oxides.", "r²SCAN can choose the wrong magnetic order, or give one to a crystal that really has none."], "caution": "Some of these results are doubtful; see the notes after them.", "values": {"electron_mass_mₑ": 1.3, "electron_masses_by_direction_mₑ": {"in the ab plane": 0.87, "along c": "over 50"}, "electron_density_of_states_mass_mₑ": 1.4, "effective_density_of_conduction_states_at_300_K_per_cm3": 4.3e+19, "distance_to_the_next_conduction_band_of_its_spin_eV": 0.07, "distance_to_the_conduction_bottom_of_the_other_spin_eV": 0.39, "hole_mass_mₑ": "over 50", "hole_masses_by_direction_mₑ": {"in the ab plane": "over 50", "along c": "over 50"}, "hole_density_of_states_mass_mₑ": 12, "effective_density_of_valence_states_at_300_K_per_cm3": 1.1e+21, "distance_to_the_next_valence_band_of_its_spin_eV": 0.0, "distance_to_the_valence_top_of_the_other_spin_eV": 0.96}, "structure": {"cell": {"a": 4.037, "c": 8.797}, "sites": [["La", "1a", 0, 0, 0], ["Ce", "1b", 0.5, 0.5, 0.2796], ["Cu", "2c", 0.5, 0, 0.6383], ["O", "2c", 0.5, 0, 0.1425], ["Se", "1a", 0, 0, 0.471], ["Se", "1b", 0.5, 0.5, 0.808]], "relaxed_in": "r²SCAN", "starting_structure": "a calculated one from the Open Quantum Materials Database"}, "ground_state": {"method": "r²SCAN", "program": "dft", "energy_above_hull_meV_per_atom": 23, "magnetic_order": "ferromagnetic", "kind_of_order_is_decided_in_this_method": false}, "notes_on_the_results": {"notes": ["Electrons: 0.87 mₑ in the ab plane and 800 along c, with a harmonic mean of 1.30. Their density-of-states mass, that of one band with both spins which would hold as many carriers as all their valleys do, is 1.43 mₑ. At the edge's own wavevector, the next band of its spin lies 0.27 eV higher. Among the states within 0.1 eV of the edge, that vertical distance falls to about 0.07 eV. The other spin's edge lies about 0.39 eV higher.", "Holes: 68 mₑ in the ab plane and 56 along c, with a harmonic mean of 63. Their density-of-states mass, that of one band with both spins which would hold as many carriers as all their valleys do, is 12.5 mₑ. At the edge's own wavevector, the next band of its spin lies 0.03 eV lower. Among the states within 0.1 eV of the edge, that vertical distance falls to zero. The other spin's edge lies about 0.96 eV lower.", "The gap of these bands, 0.45 eV, is well under HSE06's, 2.63, so their edges may be other states than the real ones, or have other shapes.", "The conduction band may be cerium's 4f, which r²SCAN misplaces.", "The remaining notes are on the crystal's structure and ground state.", "The magnetic order is undecided, since the lowest states are too close to rank with confidence.", "The gap depends on the order: in r²SCAN and on the same k-points, another state, with opposed spins and no net moment, has a gap that is 0.11 eV wider.", "A distortion to a lower symmetry shifts atoms by up to 0.01 Å, which is averaged out in the structure that is given."]}, "run_times": {"this_property": ["r²SCAN single point with band energies, 6 runs (32 atoms, 72 k-points, spin-polarised): from 9.0 min (bands at 24 k-points) to 33 min (bands at 320 k-points) on 32 vCPUs, summing to 2.1 h.", "BoltzTraP2, band interpolation and Boltzmann transport (32 atoms, 12 bands, 403 irreducible k-points): 14 s on 4 vCPUs (AMD EPYC).", "Together these used 68 vCPU-hours."]}}